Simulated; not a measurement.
{"formula": "Fe3Co4Pt", "space_group": "P4/mmm", "property": "optical response and colour of a metal", "method": {"name": "r²SCAN", "program": "dft", "known_error": "In our tests on 21 metals, its reflectance near 633 nm missed the measured one by 4 percentage points in the median, but by 19 to 28 in copper, TiN and AuAl₂, and in an earlier test by 38 in VN."}, "notes": ["The spectrum is that of independent particles, without local fields or spin–orbit coupling. The free electrons' damping isn't calculated, but taken as 0.1 eV. The transitions between bands are smeared by 0.1 eV, and their lifetimes, which would smooth peaks and dips, are left out.", "A reflectance is a flat surface's at normal incidence, and the colour is that of its mirror reflection in daylight. They and ε are means over polarisations. The film is free-standing and has that mean ε, and the sunlight is AM1.5G. The sphere is far smaller than the wavelength, and a value for a range is a mean over photon energy. The dip is the lowest clear local minimum from 390 to 750 nm, and its place is only rough.", "These are the figures of the magnetic order that is given, and can change much with that order. The plasma energy and colour can be far off if the moments are false.", "The lowest plasmon is taken as the first energy at which ε₁ rises through zero with an ε₂ under 2, or under 5 if that zero is sharp. The strongest peak of energy loss can lie far higher. Over 8 eV ε₁ often grazes zero, so the plasmon can be many eV wide, and another zero could have counted. Its energy hasn't been tested against measurement.", "The remaining notes are on the crystal's structure and ground state.", "r²SCAN puts the magnetic metals Cr, Fe and Co too low in energy beside many of their compounds, so one that has been made can seem unstable, most of all where that element is among its competing phases.", "r²SCAN can give a metal moments that are too large, or that the real one lacks, and can choose the wrong order."], "structure": {"cell": {"a": 3.983, "c": 5.992}, "sites": [["Fe", "1a", 0, 0, 0], ["Fe", "1b", 0, 0, 0.5], ["Fe", "1c", 0.5, 0.5, 0], ["Co", "4i", 0, 0.5, 0.2328], ["Pt", "1d", 0.5, 0.5, 0.5]], "relaxed_in": "r²SCAN", "starting_structure": "a calculated one from the Alexandria database"}, "values": {"unscreened_plasma_energy_of_free_electrons_eV": 6.01, "least_unscreened_plasma_energy_over_polarisations_eV": 5.95, "polarisation_of_plasmon_and_onset": "none, as they are those of the mean ε", "lowest_plasmon_eV": 14.55, "interband_onset_eV": null, "reflectance_percent": {"450 nm": 54, "550 nm": 57, "633 nm": 60, "650 nm": 61}, "permittivity_at_633_nm": {"ε1": -5.5, "ε2": 22}, "dip_in_reflectance": {"wavelength_nm": 450, "reflectance_percent": 54}, "interband_ε2": {"0.5 eV": 56, "0.75 eV": 45, "1 eV": 29, "1.25 eV": 29, "1.5 eV": 27, "2 eV": 21, "3 eV": 20, "5 eV": 4.9}, "plasmonic_quality_−ε1/ε2_at_633_nm": 0.25, "colour_CIELAB": {"L*": 80, "a*": 1, "b*": 3, "C*": 3}, "sunlight_absorbed_by_an_opaque_piece_percent": 35, "daylight_through_a_10_nm_film_percent": 21, "width_of_hyperbolic_range_eV": 0.0, "absorption_of_a_small_sphere_in_water_um2_per_um3": {"400 to 700 nm": 13, "700 to 1350 nm": 4.6}, "mean_interband_ε2_from_800_to_2500_nm": 34}, "ground_state": {"method": "r²SCAN", "program": "dft", "energy_above_hull_meV_per_atom": 50, "magnetic_order": "ferromagnetic"}, "notes_on_the_results": {"notes": ["The free electrons' plasma energy is 6.01 eV (6.0 across c and 6.1 along c). The mean ε₁ first rises through zero at 8.68 eV, but with an ε₂ of 2.8 that is too damped to count as a plasmon. With such a loss a zero counts only if its width is under a fifth of its energy, and this one's width is 4.84 eV. The lowest zero that is sharp, or has little loss, is the plasmon at 14.55 eV.", "The mean ε₂ of the transitions between bands is already over 1 at 0.3 eV, the lowest energy that is looked at, so no onset is given. A clear window, in which it stays under 1 just above the plasmon, is looked for only where the plasmon lies under 5 eV.", "At 633 nm, depending on the polarisation, it reflects 61% across c and 59% along c, a contrast of 2 points.", "The absorption of a small sphere of it in water has no strong, clear peak between 0.5 and 5 eV, but rises to 109 μm² per μm³ by 5 eV. The sphere's plasmon needs ε₁ near −3.5 and a small ε₂.", "From 2.30 eV to 2.38 eV, ε₁ is negative for one polarisation and positive for another. But to count as hyperbolic it has to be larger in size than ε₂ in both, and no such range is 0.05 eV wide. Within that stretch it comes nearest at 2.36 eV, where ε is −4.6 + 19i across c and 0.11 + 20i along c."]}, "run_times": {"this_property": ["r²SCAN single point with independent-particle optics (8 atoms, 972 k-points, 486-point k-mesh for the optics, 151 bands, k·p interpolation between the k-points, spin-polarised): 4.3 min on 4 vCPUs (AMD EPYC)."]}}